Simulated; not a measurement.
{"formula": "AgIn3P2Te2", "space_group": "P-4m2", "property": "point defect", "of": {"defect": "Te vacancy"}, "method": {"name": "r²SCAN+rVV10 supercell at one k-point, searched from several starting structures in PBEsol, corrected for its size, and set against HSE06's band edges", "program": "VASP 6.6.1, with our DFT code for the band edges and the permittivity, and pydefect 0.10.1 for the correction", "known_error": "Seven anion vacancies' levels were 0.6 eV from measured ones on average; formation energies were 0.5 eV off for Schottky and Frenkel pairs, nearly all in halides, and a like calculation of neutral oxygen vacancies was 0.8 eV off."}, "notes": ["The remaining notes are on the crystal's structure and ground state.", "The ground state's two gaps alone don't show whether spin–orbit coupling has inverted the bands.", "r²SCAN+rVV10 puts Cu's and Ag's filled d levels too high, so such a compound's gap is typically 0.6 to 1.1 eV too narrow, and can close.", "With spin–orbit coupling a gap in r²SCAN+rVV10 is usually too narrow, unless the bands are inverted, so it needn't be nearer the real one than the gap without."], "caution": "Some of these results are doubtful; see the notes after them.", "values": {"host_band_gap_eV": 0.72, "stable_charges": [0], "transition_levels": [], "formation_energy_with_fermi_level_at_valence_band_top_eV": {"0": 1.18, "-1": 2.33, "-2": 2.93}, "formation_energy_with_fermi_level_in_mid_gap_eV": 1.18, "growth_for_these_energies": {"favours_the_defect": "most", "chemical_potentials_from_elements_at_0_K_eV": {"Te": -0.42}, "in_equilibrium_with": ["the phases into which the crystal would decompose, in its place", "elemental Ag", "solid AgInTe₂ from the Materials Project", "solid InTe (structure by analogy)"]}, "opposite_growth": {"chemical_potentials_from_elements_at_0_K_eV": {"Te": -0.26}, "in_equilibrium_with": ["the phases into which the crystal would decompose, in its place", "solid InP from the Materials Project", "solid AgInTe₂ from the Materials Project", "solid Ag₃P₁₁ from the Materials Project", "solid AgIn₅Te₈ from the Materials Project"], "adds_to_formation_energy_eV": 0.17}}, "structure": {"cell": {"a": 4.301, "c": 12.629}, "sites": [["Ag", "1a", 0, 0, 0], ["In", "1d", 0, 0, 0.5], ["In", "2f", 0.5, 0.5, 0.2755], ["P", "2g", 0, 0.5, 0.3877], ["Te", "2g", 0, 0.5, 0.8642]], "relaxed_in": "r²SCAN+rVV10", "starting_structure": "a calculated one, made by putting other elements into a structure from the Materials Project or the Crystallography Open Database and relaxing it with the learned potential PET-OMat"}, "ground_state": {"method": "r²SCAN+rVV10", "program": "our DFT code", "energy_above_hull_meV_per_atom": 25, "magnetic_order": "none"}, "notes_on_the_results": {"notes": ["Charges from +2 to −4 were calculated, in a supercell of 48 atoms whose images lie 9.6 Å apart. There, at one mean-value k-point, away from Γ, VASP relaxed 18 defect structures with PBEsol, and then, with r²SCAN+rVV10, the best at each charge that the defect held. A relaxation stops, often at its first step in the second functional, once it is predicted to gain under 4 meV more in the first or 8 meV in the second, and that gain is counted. One that runs out of steps may have up to 50 meV left. The size correction (after Kumagai and Oba) uses a static permittivity of 11.1 to 11.6 by axis, from our DFT code's perturbation theory with r²SCAN. That functional gives this crystal a direct gap of only 0.35 eV, so the permittivity is a rough one, from a coarse k-mesh that avoids the points of high symmetry.", "Aligned by the mean electrostatic potential, HSE06's valence-band top lies 0.27 eV below r²SCAN+rVV10's, and its conduction-band bottom 0.14 eV above r²SCAN+rVV10's, whose gap is 0.32 eV with the supercell's settings. These values leave out spin–orbit coupling, which narrows the ground state's gap by 0.12 eV. Unless it is said below, a deep level stays put while those edges move, so its depth changes by that edge's shift.", "The defect is neutral at every Fermi level, with no level in the gap. No negative state was found to be stable in the gap (though the crossing (0/−2) lies only 0.15 eV inside the conduction band).", "At a charge of 0, its 2 nearest Ag (at first 2.75 Å away) move about 0.65 Å outwards, and its 2 nearest In (at first 2.78 Å away) move about 0.45 Å inwards.", "At a charge of −2 it or the atoms near it can rearrange, but the best such structure that was found misses being stable by 0.30 eV where it comes nearest: one Ag atom nearby moves 1.1 Å towards the site, and then has 1 Ag at 2.73 Å, 3 Te at 2.90 to 3.15 Å and 1 In at 2.98 Å, while one other Ag atom moves 1.0 Å towards the site.", "These energies put the crystal 25 meV per atom above its competing phases of other formulas, which is within the functional's error, so it is taken as level with them, which narrows the chemical potentials' range or fixes them.", "With the Fermi level at the valence-band top, the formation energy is 4.63 eV at a charge of −3 and 6.95 eV at −4. By these runs those charges are never stable, and in a larger cell the defect may not keep them.", "At a charge of −1, where it isn't stable, the last carriers may be the band's own, which only so small a cell holds near the defect. Only the nearest neighbours are listed, so longer bonds may be left out."]}, "run_times": {"this_property": ["Our DFT code, r²SCAN single point, 2 runs (8 atoms): 6 s (36 k-points) and 9 s (144 k-points) on 4 vCPUs (AMD EPYC 9R45).", "Our DFT code, r²SCAN single point with band energies, 4 runs (8 atoms): from 10 s (100 k-points, bands at 3 k-points) to 29 s (100 k-points, bands at 78 k-points) on 4 vCPUs (Intel Xeon), summing to 65 s.", "Our DFT code, HSE06 single point with band energies (8 atoms, 147 k-points, bands at 4 k-points): 2.3 min on 16 vCPUs (AMD EPYC).", "Our DFT code, HSE06 single point (8 atoms, 147 k-points): 84 s on 16 vCPUs (Intel Xeon).", "Our DFT code, r²SCAN DFPT permittivity and Born charges with their ground state (8 atoms, 36 k-points): 3.2 min on 4 vCPUs (Intel Xeon 6975P-C).", "Our DFT code, r²SCAN DFPT Γ-point phonons with their ground state (8 atoms, 36 k-points): 26 min on 4 vCPUs (Intel Xeon Platinum 8375C).", "pydefect, finite-size charge corrections, 19 runs: 2 s each on 4 vCPUs, summing to 38 s.", "Its runs, timed or not, include those on the perfect crystal, and any on an element, but not those behind its hull of competing phases."]}}